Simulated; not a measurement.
{"formula": "Zr6P2O", "space_group": "C2/m", "property": "electric field gradients and quadrupole couplings", "method": {"name": "r²SCAN", "program": "dft", "known_error": "In our tests on 74 crystals, 83 quadrupole couplings of various elements lay typically 10% from the measured ones, and within 25% four times in five, though small ones can be far off."}, "notes": ["The gradients are for atoms at rest. Vzz is the tensor's principal value of largest size. A coupling is the size of eQVzz/h, for the isotope's tabulated quadrupole moment Q (Stone, IAEA, INDC(NDS)-0833, 2021). A site's number counts its element's sites in the structure's order."], "caution": "Some of these results are doubtful; see the notes after them.", "structure": {"cell": {"a": 10.82, "b": 3.531, "c": 8.378, "beta": 91.97}, "sites": [["Zr", "4i", 0.0625, 0, 0.7457], ["Zr", "4i", 0.3594, 0, 0.5587], ["Zr", "4i", 0.3622, 0, 0.9509], ["P", "4i", 0.2474, 0, 0.2506], ["O", "2a", 0, 0, 0]], "relaxed_in": "r²SCAN", "starting_structure": "a calculated one from the Materials Project"}, "values": {"sites": {"Zr1": {"Vzz_1e21_V_per_m2": 7.75, "asymmetry": 0.73, "isotope": "91Zr", "quadrupole_coupling_size_MHz": 33.0, "highest_NQR_line_MHz": 9.12}, "Zr2": {"Vzz_1e21_V_per_m2": -2.52, "asymmetry": 0.23, "isotope": "91Zr", "quadrupole_coupling_size_MHz": 10.7, "highest_NQR_line_MHz": 3.19}, "Zr3": {"Vzz_1e21_V_per_m2": -5.19, "asymmetry": 0.45, "isotope": "91Zr", "quadrupole_coupling_size_MHz": 22.1, "highest_NQR_line_MHz": 6.39}, "P": {"Vzz_1e21_V_per_m2": 2.0, "asymmetry": 0.97}, "O": {"Vzz_1e21_V_per_m2": 2.19, "asymmetry": 0.57, "Vzz_axis": "along b", "isotope": "17O", "quadrupole_coupling_size_MHz": 1.36, "highest_NQR_line_MHz": 0.385}}}, "ground_state": {"method": "r²SCAN", "program": "dft", "energy_above_hull_meV_per_atom": 24, "magnetic_order": "none"}, "notes_on_the_results": {"notes": ["By Löwdin's projections, O's p orbital along the axis of Vzz holds 1.62 electrons, and the two across it 1.66 each on average. These counts move charge from anions to cations, so they compare only between sites with like neighbours, and to about 0.03 electron. In our tests an imbalance of under 0.2 electron followed the gradient poorly.", "At Zr1, Zr2, Zr3 and P, a coarser mesh of k-points may change the gradient by up to a quarter, or by 0.04 × 10²¹ V/m² where it is small.", "Where the asymmetry is near 1, Vzz's sign and axis say little."]}, "run_times": {"this_property": ["r²SCAN single point with electric field gradients, 2 runs (9 atoms): 16 s (1,176 k-points) and 27 s (2,592 k-points) on 16 vCPUs.", "r²SCAN single point (9 atoms, 576 k-points): 11 s on 16 vCPUs (AMD EPYC).", "Together these used 14 vCPU-minutes."]}}